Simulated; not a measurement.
{"material": "amorphous Ho₀.₇Tb₀.₃O₁.₅ on GaN", "family": "amorphous insulators on GaN and silicon carbide", "design": {"channel": "GaN", "host": "Ho", "guest": "Tb", "share": 0.3, "nitrogen": 0}, "what": "one periodic stack of amorphous Ho₀.₇Tb₀.₃O₁.₅ and GaN(0001), with two interfaces", "formula": "Ga120Ho28Tb12H18N120O69", "method": "Quenched from the melt with the learned potential PET-MAD, and partly relaxed in r²SCAN (our DFT code) with the channel's inner planes held. The barriers use this stack's line-up, HSE06 edges for the channel, and dielectric-dependent PBE0 edges for the vibrating glass. The channel is two mirrored halves, whose backs are capped with hydrogen and face each other across a gap.", "check_against_measurements": {"summary": "Barriers for holes were compared with 18 photoemission values from three groups, mostly of simple oxides on GaN. A change of insulator within one group's values was 0.63 eV off, against 1.03 eV for predicting no change, but among the metal oxides alone it was hardly better than predicting no change. Barriers for electrons failed the same check (1.6 eV off, no better than no change), and oxynitrides, the interface's own dipole and the other properties are unchecked.", "properties": {"barrier for holes": {"bar": "missed, with an error in a change of 0.63 eV, where 0.5 was allowed and predicting no change gives 1.03", "least_change_taken_as_resolved": "0.65 eV"}}, "failed": {"barrier for electrons": "an error in a change of 1.63 eV, against a bar of 0.50 and 1.60 for predicting no change"}}, "known_limit": "Against 12 measured cases on GaN and SiC, ten of this method's conduction edges were within about 0.8 eV, as often high as low. MgO's was about 3 eV too low, and that of an oxide of Al and Ti 1.5 eV too high. So a change in the barrier for electrons between insulators was no better than predicting none. Where our DFT code holds a lanthanide's 4f shell in the core, it uses pslibrary's PAW files with an added f projector. That projector was set by agreement with VASP, so a repeat in VASP isn't wholly independent.", "caveats": ["The learned potential treated Ho as Y. DFT has Ho with its 4f shell in the core, so the edges leave out any 4f levels.", "The learned potential treated Tb as Y. DFT has Tb with its 4f shell in the core, so the edges leave out any 4f levels.", "By our own rule, a cell is partly crystallised if its cations' strongest Bragg peak is over half a perfect crystal's. Glassy ones have 0.15 to 0.4 of it, and some lie between.", "The hybrid's gaps of these glasses can miss those of real films by about 2 eV either way. Silica's is 9.9 eV against a measured 8.9 (Afanas'ev and Stesmans, 2000), and MgO's barriers on GaN are 2.3 eV for holes and 0.1 for electrons, against a measured 1.2 and 2.8 (Supardan and colleagues, 2019)."], "quench_ps": 13.8, "partly_crystallised": false, "strongest_bragg_peak_of_the_cations": 0.484, "barriers_ev": {"electrons": 2.184, "holes": 0.297}, "r2scan_gap_at_one_k_point_ev": 1.964, "largest_force_left_ev_angstrom": 0.128, "structure_from_learned_potential": {"lattice_angstrom": [[9.567, 5.524, 0.0], [-9.567, 5.524, 0.0], [0.0, 0.0, 45.848]], "sites_fractional": [["Ga", 0.005, 0.5082, 0.6132], ["Ga", 0.1697, 0.8424, 0.6119], ["Ga", 0.0025, 0.0008, 0.6002], ["Ga", 0.1669, 0.3365, 0.6156], ["Ga", 0.334, 0.6693, 0.6148], ["Ga", 0.3391, 0.1711, 0.6124], ["Ga", 0.5006, 0.5063, 0.6143], ["Ga", 0.6736, 0.8438, 0.6123], ["Ga", 0.4964, 0.001, 0.6156], ["Ga", 0.6673, 0.3368, 0.6046], ["Ga", 0.8282, 0.6663, 0.61], ["Ga", 0.8396, 0.1766, 0.613], ["N", 0.1694, 0.6745, 0.5986], ["N", 0.338, 0.0053, 0.5977], ["N", 0.171, 0.171, 0.598], ["N", 0.3316, 0.5, 0.5993], ["N", 0.503, 0.8389, 0.5996], ["N", 0.5025, 0.341, 0.5975], ["N", 0.6643, 0.6726, 0.5977], ["N", 0.8381, 0.01, 0.5965], ["N", 0.6666, 0.1672, 0.5993], ["N", 0.8357, 0.5021, 0.5969], ["N", 0.9978, 0.831, 0.5959], ["N", 0.0048, 0.3408, 0.5988], ["Ga", 0.1678, 0.6675, 0.5561], ["Ga", 0.3346, 0.0005, 0.5556], ["Ga", 0.1707, 0.1713, 0.5545], ["Ga", 0.3331, 0.5005, 0.5567], ["Ga", 0.4992, 0.8334, 0.5566], ["Ga", 0.4991, 0.335, 0.5547], ["Ga", 0.6651, 0.667, 0.5555], ["Ga", 0.8307, 0.0007, 0.5538], ["Ga", 0.6659, 0.1643, 0.5554], ["Ga", 0.8356, 0.5011, 0.5543], ["Ga", 0.0003, 0.8303, 0.5535], ["Ga", 0.0015, 0.3347, 0.5562], ["N", 0.0, 0.5, 0.5414], ["N", 0.1667, 0.8333, 0.5414], ["N", 0.0, 0.0, 0.5414], ["N", 0.1667, 0.3333, 0.5414], ["N", 0.3333, 0.6667, 0.5414], ["N", 0.3333, 0.1667, 0.5414], ["N", 0.5, 0.5, 0.5414], ["N", 0.6667, 0.8333, 0.5414], ["N", 0.5, 0.0, 0.5414], ["N", 0.6667, 0.3333, 0.5414], ["N", 0.8333, 0.6667, 0.5414], ["N", 0.8333, 0.1667, 0.5414], ["Ga", 0.0, 0.5, 0.4987], ["Ga", 0.1667, 0.8333, 0.4987], ["Ga", 0.0, 0.0, 0.4987], ["Ga", 0.1667, 0.3333, 0.4987], ["Ga", 0.3333, 0.6667, 0.4987], ["Ga", 0.3333, 0.1667, 0.4987], ["Ga", 0.5, 0.5, 0.4987], ["Ga", 0.6667, 0.8333, 0.4987], ["Ga", 0.5, 0.0, 0.4987], ["Ga", 0.6667, 0.3333, 0.4987], ["Ga", 0.8333, 0.6667, 0.4987], ["Ga", 0.8333, 0.1667, 0.4987], ["N", 0.1667, 0.6667, 0.4847], ["N", 0.3333, 1.0, 0.4847], ["N", 0.1667, 0.1667, 0.4847], ["N", 0.3333, 0.5, 0.4847], ["N", 0.5, 0.8333, 0.4847], ["N", 0.5, 0.3333, 0.4847], ["N", 0.6667, 0.6667, 0.4847], ["N", 0.8333, 1.0, 0.4847], ["N", 0.6667, 0.1667, 0.4847], ["N", 0.8333, 0.5, 0.4847], ["N", 0.0, 0.8333, 0.4847], ["N", 1.0, 0.3333, 0.4847], ["Ga", 0.1667, 0.6667, 0.442], ["Ga", 0.3333, 1.0, 0.442], ["Ga", 0.1667, 0.1667, 0.442], ["Ga", 0.3333, 0.5, 0.442], ["Ga", 0.5, 0.8333, 0.442], ["Ga", 0.5, 0.3333, 0.442], ["Ga", 0.6667, 0.6667, 0.442], ["Ga", 0.8333, 1.0, 0.442], ["Ga", 0.6667, 0.1667, 0.442], ["Ga", 0.8333, 0.5, 0.442], ["Ga", 0.0, 0.8333, 0.442], ["Ga", 1.0, 0.3333, 0.442], ["N", 0.0, 0.5, 0.4281], ["N", 0.1667, 0.8333, 0.4281], ["N", 0.0, 0.0, 0.4281], ["N", 0.1667, 0.3333, 0.4281], ["N", 0.3333, 0.6667, 0.4281], ["N", 0.3333, 0.1667, 0.4281], ["N", 0.5, 0.5, 0.4281], ["N", 0.6667, 0.8333, 0.4281], ["N", 0.5, 0.0, 0.4281], ["N", 0.6667, 0.3333, 0.4281], ["N", 0.8333, 0.6667, 0.4281], ["N", 0.8333, 0.1667, 0.4281], ["Ga", 0.0, 0.5, 0.3854], ["Ga", 0.1667, 0.8333, 0.3854], ["Ga", 0.0, 0.0, 0.3854], ["Ga", 0.1667, 0.3333, 0.3854], ["Ga", 0.3333, 0.6667, 0.3854], ["Ga", 0.3333, 0.1667, 0.3854], ["Ga", 0.5, 0.5, 0.3854], ["Ga", 0.6667, 0.8333, 0.3854], ["Ga", 0.5, 0.0, 0.3854], ["Ga", 0.6667, 0.3333, 0.3854], ["Ga", 0.8333, 0.6667, 0.3854], ["Ga", 0.8333, 0.1667, 0.3854], ["N", 0.1667, 0.6667, 0.3714], ["N", 0.3333, 1.0, 0.3714], ["N", 0.1667, 0.1667, 0.3714], ["N", 0.3333, 0.5, 0.3714], ["N", 0.5, 0.8333, 0.3714], ["N", 0.5, 0.3333, 0.3714], ["N", 0.6667, 0.6667, 0.3714], ["N", 0.8333, 1.0, 0.3714], ["N", 0.6667, 0.1667, 0.3714], ["N", 0.8333, 0.5, 0.3714], ["N", 0.0, 0.8333, 0.3714], ["N", 1.0, 0.3333, 0.3714], ["H", 0.3333, 1.0, 0.3492], ["H", 0.1667, 0.1667, 0.3492], ["H", 0.3333, 0.5, 0.3492], ["H", 0.5, 0.8333, 0.3492], ["H", 0.6667, 0.6667, 0.3492], ["H", 0.6667, 0.1667, 0.3492], ["H", 0.8333, 0.5, 0.3492], ["H", 0.0, 0.8333, 0.3492], ["H", 1.0, 0.3333, 0.3492], ["Ga", 0.9954, 0.4929, 0.011], ["Ga", 0.1742, 0.8389, 0.0005], ["Ga", 0.9948, 0.9952, 0.9972], ["Ga", 0.1767, 0.34, 0.0014], ["Ga", 0.3346, 0.6668, 0.999], ["Ga", 0.3194, 0.1602, 0.0005], ["Ga", 0.5064, 0.4963, 0.0005], ["Ga", 0.6594, 0.8291, 0.9991], ["Ga", 0.5049, 0.0099, 0.0017], ["Ga", 0.6668, 0.3293, 0.9977], ["Ga", 0.8461, 0.6673, 0.9979], ["Ga", 0.8394, 0.1598, 0.0004], ["N", 0.165, 0.6631, 0.0138], ["N", 0.3353, 0.0034, 0.0154], ["N", 0.1568, 0.164, 0.0146], ["N", 0.3439, 0.5075, 0.0147], ["N", 0.4947, 0.8352, 0.0141], ["N", 0.4977, 0.3241, 0.0133], ["N", 0.6751, 0.6664, 0.0124], ["N", 0.8295, 0.9905, 0.0142], ["N", 0.6776, 0.1718, 0.0141], ["N", 0.8285, 0.4953, 0.0147], ["N", 0.0049, 0.8352, 0.0133], ["N", 0.0037, 0.3302, 0.0151], ["Ga", 0.1696, 0.6693, 0.0576], ["Ga", 0.334, 0.0011, 0.0572], ["Ga", 0.1648, 0.1652, 0.0567], ["Ga", 0.3354, 0.5016, 0.0569], ["Ga", 0.4999, 0.8337, 0.0565], ["Ga", 0.4994, 0.3315, 0.0562], ["Ga", 0.6681, 0.6673, 0.0556], ["Ga", 0.8332, 0.9979, 0.0563], ["Ga", 0.6685, 0.168, 0.0565], ["Ga", 0.8292, 0.4996, 0.0578], ["Ga", 0.0003, 0.8342, 0.056], ["Ga", 0.0003, 0.3297, 0.0581], ["N", 0.0, 0.5, 0.0706], ["N", 0.1667, 0.8333, 0.0706], ["N", 0.0, 0.0, 0.0706], ["N", 0.1667, 0.3333, 0.0706], ["N", 0.3333, 0.6667, 0.0706], ["N", 0.3333, 0.1667, 0.0706], ["N", 0.5, 0.5, 0.0706], ["N", 0.6667, 0.8333, 0.0706], ["N", 0.5, 0.0, 0.0706], ["N", 0.6667, 0.3333, 0.0706], ["N", 0.8333, 0.6667, 0.0706], ["N", 0.8333, 0.1667, 0.0706], ["Ga", 0.0, 0.5, 0.1133], ["Ga", 0.1667, 0.8333, 0.1133], ["Ga", 0.0, 0.0, 0.1133], ["Ga", 0.1667, 0.3333, 0.1133], ["Ga", 0.3333, 0.6667, 0.1133], ["Ga", 0.3333, 0.1667, 0.1133], ["Ga", 0.5, 0.5, 0.1133], ["Ga", 0.6667, 0.8333, 0.1133], ["Ga", 0.5, 0.0, 0.1133], ["Ga", 0.6667, 0.3333, 0.1133], ["Ga", 0.8333, 0.6667, 0.1133], ["Ga", 0.8333, 0.1667, 0.1133], ["N", 0.1667, 0.6667, 0.1273], ["N", 0.3333, 1.0, 0.1273], ["N", 0.1667, 0.1667, 0.1273], ["N", 0.3333, 0.5, 0.1273], ["N", 0.5, 0.8333, 0.1273], ["N", 0.5, 0.3333, 0.1273], ["N", 0.6667, 0.6667, 0.1273], ["N", 0.8333, 1.0, 0.1273], ["N", 0.6667, 0.1667, 0.1273], ["N", 0.8333, 0.5, 0.1273], ["N", 0.0, 0.8333, 0.1273], ["N", 1.0, 0.3333, 0.1273], ["Ga", 0.1667, 0.6667, 0.1699], ["Ga", 0.3333, 1.0, 0.1699], ["Ga", 0.1667, 0.1667, 0.1699], ["Ga", 0.3333, 0.5, 0.1699], ["Ga", 0.5, 0.8333, 0.1699], ["Ga", 0.5, 0.3333, 0.1699], ["Ga", 0.6667, 0.6667, 0.1699], ["Ga", 0.8333, 1.0, 0.1699], ["Ga", 0.6667, 0.1667, 0.1699], ["Ga", 0.8333, 0.5, 0.1699], ["Ga", 0.0, 0.8333, 0.1699], ["Ga", 1.0, 0.3333, 0.1699], ["N", 0.0, 0.5, 0.1839], ["N", 0.1667, 0.8333, 0.1839], ["N", 0.0, 0.0, 0.1839], ["N", 0.1667, 0.3333, 0.1839], ["N", 0.3333, 0.6667, 0.1839], ["N", 0.3333, 0.1667, 0.1839], ["N", 0.5, 0.5, 0.1839], ["N", 0.6667, 0.8333, 0.1839], ["N", 0.5, 0.0, 0.1839], ["N", 0.6667, 0.3333, 0.1839], ["N", 0.8333, 0.6667, 0.1839], ["N", 0.8333, 0.1667, 0.1839], ["Ga", 0.0, 0.5, 0.2266], ["Ga", 0.1667, 0.8333, 0.2266], ["Ga", 0.0, 0.0, 0.2266], ["Ga", 0.1667, 0.3333, 0.2266], ["Ga", 0.3333, 0.6667, 0.2266], ["Ga", 0.3333, 0.1667, 0.2266], ["Ga", 0.5, 0.5, 0.2266], ["Ga", 0.6667, 0.8333, 0.2266], ["Ga", 0.5, 0.0, 0.2266], ["Ga", 0.6667, 0.3333, 0.2266], ["Ga", 0.8333, 0.6667, 0.2266], ["Ga", 0.8333, 0.1667, 0.2266], ["N", 0.1667, 0.6667, 0.2406], ["N", 0.3333, 1.0, 0.2406], ["N", 0.1667, 0.1667, 0.2406], ["N", 0.3333, 0.5, 0.2406], ["N", 0.5, 0.8333, 0.2406], ["N", 0.5, 0.3333, 0.2406], ["N", 0.6667, 0.6667, 0.2406], ["N", 0.8333, 1.0, 0.2406], ["N", 0.6667, 0.1667, 0.2406], ["N", 0.8333, 0.5, 0.2406], ["N", 0.0, 0.8333, 0.2406], ["N", 1.0, 0.3333, 0.2406], ["H", 0.3333, 1.0, 0.2628], ["H", 0.1667, 0.1667, 0.2628], ["H", 0.3333, 0.5, 0.2628], ["H", 0.5, 0.8333, 0.2628], ["H", 0.6667, 0.6667, 0.2628], ["H", 0.6667, 0.1667, 0.2628], ["H", 0.8333, 0.5, 0.2628], ["H", 0.0, 0.8333, 0.2628], ["H", 1.0, 0.3333, 0.2628], ["O", 0.1092, 0.2373, 0.8506], ["O", 0.549, 0.08, 0.8482], ["Ho", 0.7997, 0.1412, 0.7464], ["O", 0.8143, 0.1371, 0.8221], ["Tb", 0.545, 0.6402, 0.7427], ["O", 0.1244, 0.728, 0.9079], ["O", 0.7713, 0.5362, 0.8871], ["O", 0.4396, 0.2284, 0.7142], ["O", 0.213, 0.8009, 0.7062], ["O", 0.5218, 0.0609, 0.9626], ["O", 0.3653, 0.6585, 0.7603], ["Ho", 0.2033, 0.4225, 0.7522], ["O", 0.5688, 0.8022, 0.7055], ["O", 0.6124, 0.6685, 0.9123], ["Ho", 0.6874, 0.6716, 0.8661], ["Tb", 0.0214, 0.8163, 0.8025], ["O", 0.8169, 0.6541, 0.649], ["Tb", 0.0225, 0.3536, 0.88], ["O", 0.1656, 0.2017, 0.7614], ["Ho", 0.3826, 0.8448, 0.7833], ["O", 0.7342, 0.3756, 0.8231], ["O", 0.0298, 0.5144, 0.8522], ["Ho", 0.3779, 0.2168, 0.7619], ["O", 0.7316, 0.2202, 0.7067], ["O", 0.3683, 0.0084, 0.9099], ["O", 0.1478, 0.2945, 0.655], ["Ho", 0.3154, 0.0239, 0.6826], ["O", 0.7547, 0.8868, 0.8564], ["O", 0.8966, 0.5308, 0.7084], ["Ho", 0.0868, 0.2004, 0.9349], ["O", 0.1835, 0.4376, 0.8022], ["Ho", 0.032, 0.1937, 0.8023], ["Ho", 0.711, 0.0539, 0.8667], ["Ho", 0.9935, 0.4824, 0.8051], ["O", 0.1523, 0.7015, 0.7911], ["O", 0.8933, 0.6457, 0.9597], ["Tb", 0.0131, 0.9999, 0.7345], ["Ho", 0.6884, 0.5144, 0.7957], ["O", 0.4843, 0.7963, 0.8174], ["Ho", 0.3223, 0.3223, 0.8711], ["O", 0.4123, 0.2165, 0.8497], ["Ho", 0.0799, 0.6067, 0.9449], ["O", 0.6164, 0.0051, 0.7735], ["O", 0.8403, 0.6732, 0.8326], ["Ho", 0.3374, 0.0104, 0.8616], ["O", 0.9765, 0.9732, 0.9563], ["O", 0.8894, 0.5847, 0.7772], ["O", 0.1187, 0.5034, 0.7188], ["Ho", 0.4112, 0.5757, 0.8083], ["O", 0.9942, 0.5194, 0.6526], ["O", 0.8757, 0.1509, 0.9616], ["O", 0.9747, 0.9808, 0.8161], ["Tb", 0.7695, 0.2161, 0.9323], ["Ho", 0.9995, 0.0054, 0.8643], ["Ho", 0.3917, 0.5352, 0.9355], ["O", 0.6516, 0.5649, 0.7156], ["O", 0.9118, 0.8516, 0.6937], ["Ho", 0.4345, 0.8822, 0.9364], ["O", 0.6135, 0.8177, 0.9608], ["O", 0.2104, 0.3733, 0.9629], ["O", 0.6325, 0.9823, 0.9125], ["Tb", 0.446, 0.1992, 0.937], ["O", 0.366, 0.1907, 0.6511], ["O", 0.7753, 0.2623, 0.8856], ["Ho", 0.6833, 0.6978, 0.6775], ["O", 0.3869, 0.0522, 0.7898], ["Tb", 0.0558, 0.6639, 0.7427], ["O", 0.9041, 0.1119, 0.7067], ["Ho", 0.7275, 0.9091, 0.804], ["O", 0.6179, 0.3155, 0.767], ["O", 0.5065, 0.5097, 0.654], ["O", 0.1211, 0.879, 0.8488], ["Tb", 0.7005, 0.5369, 0.9311], ["Ho", 0.672, 0.3804, 0.7214], ["Tb", 0.9513, 0.3698, 0.6869], ["O", 0.3263, 0.663, 0.6535], ["O", 0.2057, 0.8359, 0.9617], ["Ho", 0.3246, 0.6729, 0.698], ["O", 0.7284, 0.8884, 0.6509], ["Ho", 0.118, 0.9176, 0.9278], ["O", 0.4923, 0.0058, 0.6563], ["Tb", 0.6142, 0.1645, 0.8029], ["O", 0.9168, 0.1165, 0.8998], ["O", 0.6775, 0.3377, 0.9562], ["Tb", 0.9834, 0.6704, 0.8699], ["Tb", 0.667, 0.0155, 0.6799], ["O", 0.4953, 0.5121, 0.8454], ["O", 0.4444, 0.4391, 0.7746], ["O", 0.3109, 0.6616, 0.9574], ["Ho", 0.9954, 0.7078, 0.6759], ["O", 0.9187, 0.8324, 0.8992], ["O", 0.8713, 0.0132, 0.7664], ["Ho", 0.9861, 0.0633, 0.6692], ["O", 0.9821, 0.4002, 0.9262], ["O", 0.6504, 0.697, 0.7868], ["Ho", 0.6375, 0.3279, 0.8655], ["O", 0.1655, 0.1059, 0.6964], ["O", 0.1546, 0.8837, 0.6498], ["Ho", 0.3428, 0.3356, 0.682], ["O", 0.8482, 0.1765, 0.6528], ["O", 0.2635, 0.1326, 0.9614], ["O", 0.0689, 0.8637, 0.7558], ["O", 0.1823, 0.1114, 0.9001], ["O", 0.5057, 0.3575, 0.9044], ["O", 0.3565, 0.4892, 0.7144], ["Ho", 0.7726, 0.8973, 0.9264], ["O", 0.5149, 0.4733, 0.961], ["O", 0.9567, 0.3201, 0.7698], ["O", 0.2312, 0.4066, 0.9035]]}, "structure_after_r2scan": {"lattice_angstrom": [[9.567, 5.524, 0.0], [-9.567, 5.524, 0.0], [0.0, 0.0, 45.848]], "sites_fractional": [["Ga", 0.0028, 0.5056, 0.6136], ["Ga", 0.1668, 0.8391, 0.6123], ["Ga", 0.0018, 0.9989, 0.6011], ["Ga", 0.1645, 0.3323, 0.6155], ["Ga", 0.3317, 0.6662, 0.6152], ["Ga", 0.3373, 0.1682, 0.6127], ["Ga", 0.4977, 0.5028, 0.6144], ["Ga", 0.6714, 0.8408, 0.6124], ["Ga", 0.4935, 0.9982, 0.6156], ["Ga", 0.6658, 0.3351, 0.6052], ["Ga", 0.8257, 0.6631, 0.6104], ["Ga", 0.8371, 0.1736, 0.6134], ["N", 0.1677, 0.6721, 0.5988], ["N", 0.3349, 0.0022, 0.5979], ["N", 0.1701, 0.1687, 0.5977], ["N", 0.3293, 0.4975, 0.5993], ["N", 0.5011, 0.8364, 0.5998], ["N", 0.5007, 0.3383, 0.5975], ["N", 0.6622, 0.67, 0.5978], ["N", 0.837, 0.0076, 0.5968], ["N", 0.6645, 0.1651, 0.5994], ["N", 0.8342, 0.5001, 0.5969], ["N", 0.9955, 0.8286, 0.5962], ["N", 0.0025, 0.3381, 0.599], ["Ga", 0.1676, 0.6672, 0.5564], ["Ga", 0.3342, 0.0001, 0.5559], ["Ga", 0.1703, 0.1708, 0.5548], ["Ga", 0.3326, 0.5001, 0.5569], ["Ga", 0.4988, 0.8331, 0.5569], ["Ga", 0.4989, 0.3348, 0.555], ["Ga", 0.6648, 0.6667, 0.5558], ["Ga", 0.8309, 0.0007, 0.5542], ["Ga", 0.6656, 0.1641, 0.5557], ["Ga", 0.8353, 0.5009, 0.5546], ["Ga", 0.9999, 0.8301, 0.5539], ["Ga", 0.0013, 0.3347, 0.5565], ["N", 0.0, 0.5, 0.5414], ["N", 0.1667, 0.8333, 0.5414], ["N", 0.0, 0.0, 0.5414], ["N", 0.1667, 0.3333, 0.5414], ["N", 0.3333, 0.6667, 0.5414], ["N", 0.3333, 0.1667, 0.5414], ["N", 0.5, 0.5, 0.5414], ["N", 0.6667, 0.8333, 0.5414], ["N", 0.5, 0.0, 0.5414], ["N", 0.6667, 0.3333, 0.5414], ["N", 0.8333, 0.6667, 0.5414], ["N", 0.8333, 0.1667, 0.5414], ["Ga", 0.0, 0.5, 0.4987], ["Ga", 0.1667, 0.8333, 0.4987], ["Ga", 0.0, 0.0, 0.4987], ["Ga", 0.1667, 0.3333, 0.4987], ["Ga", 0.3333, 0.6667, 0.4987], ["Ga", 0.3333, 0.1667, 0.4987], ["Ga", 0.5, 0.5, 0.4987], ["Ga", 0.6667, 0.8333, 0.4987], ["Ga", 0.5, 0.0, 0.4987], ["Ga", 0.6667, 0.3333, 0.4987], ["Ga", 0.8333, 0.6667, 0.4987], ["Ga", 0.8333, 0.1667, 0.4987], ["N", 0.1667, 0.6667, 0.4847], ["N", 0.3333, 1.0, 0.4847], ["N", 0.1667, 0.1667, 0.4847], ["N", 0.3333, 0.5, 0.4847], ["N", 0.5, 0.8333, 0.4847], ["N", 0.5, 0.3333, 0.4847], ["N", 0.6667, 0.6667, 0.4847], ["N", 0.8333, 1.0, 0.4847], ["N", 0.6667, 0.1667, 0.4847], ["N", 0.8333, 0.5, 0.4847], ["N", 0.0, 0.8333, 0.4847], ["N", 1.0, 0.3333, 0.4847], ["Ga", 0.1667, 0.6667, 0.442], ["Ga", 0.3333, 1.0, 0.442], ["Ga", 0.1667, 0.1667, 0.442], ["Ga", 0.3333, 0.5, 0.442], ["Ga", 0.5, 0.8333, 0.442], ["Ga", 0.5, 0.3333, 0.442], ["Ga", 0.6667, 0.6667, 0.442], ["Ga", 0.8333, 1.0, 0.442], ["Ga", 0.6667, 0.1667, 0.442], ["Ga", 0.8333, 0.5, 0.442], ["Ga", 0.0, 0.8333, 0.442], ["Ga", 1.0, 0.3333, 0.442], ["N", 0.0, 0.5, 0.4281], ["N", 0.1667, 0.8333, 0.4281], ["N", 0.0, 0.0, 0.4281], ["N", 0.1667, 0.3333, 0.4281], ["N", 0.3333, 0.6667, 0.4281], ["N", 0.3333, 0.1667, 0.4281], ["N", 0.5, 0.5, 0.4281], ["N", 0.6667, 0.8333, 0.4281], ["N", 0.5, 0.0, 0.4281], ["N", 0.6667, 0.3333, 0.4281], ["N", 0.8333, 0.6667, 0.4281], ["N", 0.8333, 0.1667, 0.4281], ["Ga", 0.0, 0.5, 0.3854], ["Ga", 0.1667, 0.8333, 0.3854], ["Ga", 0.0, 0.0, 0.3854], ["Ga", 0.1667, 0.3333, 0.3854], ["Ga", 0.3333, 0.6667, 0.3854], ["Ga", 0.3333, 0.1667, 0.3854], ["Ga", 0.5, 0.5, 0.3854], ["Ga", 0.6667, 0.8333, 0.3854], ["Ga", 0.5, 0.0, 0.3854], ["Ga", 0.6667, 0.3333, 0.3854], ["Ga", 0.8333, 0.6667, 0.3854], ["Ga", 0.8333, 0.1667, 0.3854], ["N", 0.1667, 0.6667, 0.3714], ["N", 0.3333, 1.0, 0.3714], ["N", 0.1667, 0.1667, 0.3714], ["N", 0.3333, 0.5, 0.3714], ["N", 0.5, 0.8333, 0.3714], ["N", 0.5, 0.3333, 0.3714], ["N", 0.6667, 0.6667, 0.3714], ["N", 0.8333, 1.0, 0.3714], ["N", 0.6667, 0.1667, 0.3714], ["N", 0.8333, 0.5, 0.3714], ["N", 0.0, 0.8333, 0.3714], ["N", 1.0, 0.3333, 0.3714], ["H", 0.3333, 1.0, 0.3492], ["H", 0.1667, 0.1667, 0.3492], ["H", 0.3333, 0.5, 0.3492], ["H", 0.5, 0.8333, 0.3492], ["H", 0.6667, 0.6667, 0.3492], ["H", 0.6667, 0.1667, 0.3492], ["H", 0.8333, 0.5, 0.3492], ["H", 0.0, 0.8333, 0.3492], ["H", 1.0, 0.3333, 0.3492], ["Ga", 0.9945, 0.4926, 0.0105], ["Ga", 0.1727, 0.8374, 0.9999], ["Ga", 0.9918, 0.9925, 0.9967], ["Ga", 0.1737, 0.3375, 0.0007], ["Ga", 0.3329, 0.6648, 0.9983], ["Ga", 0.3158, 0.1578, 0.0003], ["Ga", 0.5036, 0.4947, 0.0], ["Ga", 0.6589, 0.8281, 0.9988], ["Ga", 0.5034, 0.0075, 0.001], ["Ga", 0.6637, 0.3279, 0.9974], ["Ga", 0.8445, 0.6657, 0.9975], ["Ga", 0.8384, 0.1591, 0.0001], ["N", 0.1647, 0.6625, 0.0138], ["N", 0.3344, 0.002, 0.0149], ["N", 0.1541, 0.1621, 0.0145], ["N", 0.3413, 0.5053, 0.0143], ["N", 0.4933, 0.8334, 0.0137], ["N", 0.4949, 0.3226, 0.0132], ["N", 0.6734, 0.6643, 0.0122], ["N", 0.8285, 0.99, 0.0141], ["N", 0.6754, 0.1701, 0.0137], ["N", 0.827, 0.4939, 0.0145], ["N", 0.0037, 0.8336, 0.013], ["N", 0.0024, 0.3298, 0.015], ["Ga", 0.1696, 0.6692, 0.0573], ["Ga", 0.3339, 0.001, 0.0568], ["Ga", 0.1642, 0.165, 0.0564], ["Ga", 0.3351, 0.5015, 0.0564], ["Ga", 0.4994, 0.8335, 0.0561], ["Ga", 0.499, 0.3312, 0.0559], ["Ga", 0.668, 0.667, 0.0553], ["Ga", 0.833, 0.9978, 0.0561], ["Ga", 0.6681, 0.1677, 0.0562], ["Ga", 0.8289, 0.4994, 0.0574], ["Ga", 0.0001, 0.8342, 0.0557], ["Ga", 0.0003, 0.3297, 0.0578], ["N", 0.0, 0.5, 0.0706], ["N", 0.1667, 0.8333, 0.0706], ["N", 0.0, 0.0, 0.0706], ["N", 0.1667, 0.3333, 0.0706], ["N", 0.3333, 0.6667, 0.0706], ["N", 0.3333, 0.1667, 0.0706], ["N", 0.5, 0.5, 0.0706], ["N", 0.6667, 0.8333, 0.0706], ["N", 0.5, 0.0, 0.0706], ["N", 0.6667, 0.3333, 0.0706], ["N", 0.8333, 0.6667, 0.0706], ["N", 0.8333, 0.1667, 0.0706], ["Ga", 0.0, 0.5, 0.1133], ["Ga", 0.1667, 0.8333, 0.1133], ["Ga", 0.0, 0.0, 0.1133], ["Ga", 0.1667, 0.3333, 0.1133], ["Ga", 0.3333, 0.6667, 0.1133], ["Ga", 0.3333, 0.1667, 0.1133], ["Ga", 0.5, 0.5, 0.1133], ["Ga", 0.6667, 0.8333, 0.1133], ["Ga", 0.5, 0.0, 0.1133], ["Ga", 0.6667, 0.3333, 0.1133], ["Ga", 0.8333, 0.6667, 0.1133], ["Ga", 0.8333, 0.1667, 0.1133], ["N", 0.1667, 0.6667, 0.1273], ["N", 0.3333, 1.0, 0.1273], ["N", 0.1667, 0.1667, 0.1273], ["N", 0.3333, 0.5, 0.1273], ["N", 0.5, 0.8333, 0.1273], ["N", 0.5, 0.3333, 0.1273], ["N", 0.6667, 0.6667, 0.1273], ["N", 0.8333, 1.0, 0.1273], ["N", 0.6667, 0.1667, 0.1273], ["N", 0.8333, 0.5, 0.1273], ["N", 0.0, 0.8333, 0.1273], ["N", 1.0, 0.3333, 0.1273], ["Ga", 0.1667, 0.6667, 0.1699], ["Ga", 0.3333, 1.0, 0.1699], ["Ga", 0.1667, 0.1667, 0.1699], ["Ga", 0.3333, 0.5, 0.1699], ["Ga", 0.5, 0.8333, 0.1699], ["Ga", 0.5, 0.3333, 0.1699], ["Ga", 0.6667, 0.6667, 0.1699], ["Ga", 0.8333, 1.0, 0.1699], ["Ga", 0.6667, 0.1667, 0.1699], ["Ga", 0.8333, 0.5, 0.1699], ["Ga", 0.0, 0.8333, 0.1699], ["Ga", 1.0, 0.3333, 0.1699], ["N", 0.0, 0.5, 0.1839], ["N", 0.1667, 0.8333, 0.1839], ["N", 0.0, 0.0, 0.1839], ["N", 0.1667, 0.3333, 0.1839], ["N", 0.3333, 0.6667, 0.1839], ["N", 0.3333, 0.1667, 0.1839], ["N", 0.5, 0.5, 0.1839], ["N", 0.6667, 0.8333, 0.1839], ["N", 0.5, 0.0, 0.1839], ["N", 0.6667, 0.3333, 0.1839], ["N", 0.8333, 0.6667, 0.1839], ["N", 0.8333, 0.1667, 0.1839], ["Ga", 0.0, 0.5, 0.2266], ["Ga", 0.1667, 0.8333, 0.2266], ["Ga", 0.0, 0.0, 0.2266], ["Ga", 0.1667, 0.3333, 0.2266], ["Ga", 0.3333, 0.6667, 0.2266], ["Ga", 0.3333, 0.1667, 0.2266], ["Ga", 0.5, 0.5, 0.2266], ["Ga", 0.6667, 0.8333, 0.2266], ["Ga", 0.5, 0.0, 0.2266], ["Ga", 0.6667, 0.3333, 0.2266], ["Ga", 0.8333, 0.6667, 0.2266], ["Ga", 0.8333, 0.1667, 0.2266], ["N", 0.1667, 0.6667, 0.2406], ["N", 0.3333, 1.0, 0.2406], ["N", 0.1667, 0.1667, 0.2406], ["N", 0.3333, 0.5, 0.2406], ["N", 0.5, 0.8333, 0.2406], ["N", 0.5, 0.3333, 0.2406], ["N", 0.6667, 0.6667, 0.2406], ["N", 0.8333, 1.0, 0.2406], ["N", 0.6667, 0.1667, 0.2406], ["N", 0.8333, 0.5, 0.2406], ["N", 0.0, 0.8333, 0.2406], ["N", 1.0, 0.3333, 0.2406], ["H", 0.3333, 1.0, 0.2628], ["H", 0.1667, 0.1667, 0.2628], ["H", 0.3333, 0.5, 0.2628], ["H", 0.5, 0.8333, 0.2628], ["H", 0.6667, 0.6667, 0.2628], ["H", 0.6667, 0.1667, 0.2628], ["H", 0.8333, 0.5, 0.2628], ["H", 0.0, 0.8333, 0.2628], ["H", 1.0, 0.3333, 0.2628], ["O", 0.0924, 0.2258, 0.8504], ["O", 0.53, 0.0669, 0.848], ["Ho", 0.7928, 0.1351, 0.7468], ["O", 0.7988, 0.1255, 0.8218], ["Tb", 0.5358, 0.6314, 0.7422], ["O", 0.1121, 0.7217, 0.9077], ["O", 0.7491, 0.5247, 0.8854], ["O", 0.429, 0.2203, 0.7141], ["O", 0.2038, 0.7906, 0.7054], ["O", 0.5193, 0.053, 0.9616], ["O", 0.3522, 0.6545, 0.7577], ["Ho", 0.1983, 0.4126, 0.7521], ["O", 0.5579, 0.7879, 0.7044], ["O", 0.599, 0.6615, 0.9115], ["Ho", 0.6683, 0.66, 0.8654], ["Tb", 0.0124, 0.8089, 0.8028], ["O", 0.8092, 0.6449, 0.6491], ["Tb", 0.0049, 0.3423, 0.8797], ["O", 0.1548, 0.1914, 0.7614], ["Ho", 0.3776, 0.8386, 0.782], ["O", 0.706, 0.3651, 0.8244], ["O", 0.0155, 0.5056, 0.8513], ["Ho", 0.368, 0.2117, 0.7612], ["O", 0.7213, 0.2115, 0.7075], ["O", 0.3577, 0.0011, 0.9099], ["O", 0.1431, 0.2827, 0.6544], ["Ho", 0.3055, 0.0159, 0.6826], ["O", 0.7425, 0.8776, 0.8566], ["O", 0.8862, 0.521, 0.7085], ["Ho", 0.075, 0.1908, 0.9344], ["O", 0.1771, 0.4321, 0.8017], ["Ho", 0.0189, 0.184, 0.8022], ["Ho", 0.6935, 0.0424, 0.8659], ["Ho", 0.0019, 0.4819, 0.8046], ["O", 0.1499, 0.6974, 0.7913], ["O", 0.89, 0.6419, 0.9593], ["Tb", 0.0043, 0.9921, 0.7344], ["Ho", 0.6881, 0.51, 0.7957], ["O", 0.4771, 0.7892, 0.8156], ["Ho", 0.3047, 0.3129, 0.8708], ["O", 0.3921, 0.2026, 0.8507], ["Ho", 0.0727, 0.6026, 0.9444], ["O", 0.6079, 0.9982, 0.7724], ["O", 0.8257, 0.6674, 0.8321], ["Ho", 0.3209, 0.9992, 0.8628], ["O", 0.968, 0.9667, 0.9559], ["O", 0.886, 0.5727, 0.7784], ["O", 0.1105, 0.4917, 0.7186], ["Ho", 0.4038, 0.5679, 0.8077], ["O", 0.9875, 0.5161, 0.6527], ["O", 0.8763, 0.1536, 0.9615], ["O", 0.96, 0.9718, 0.8162], ["Tb", 0.7562, 0.2043, 0.9322], ["Ho", 0.9844, 0.9949, 0.8642], ["Ho", 0.3787, 0.5222, 0.9344], ["O", 0.6407, 0.5529, 0.7147], ["O", 0.9029, 0.8437, 0.6928], ["Ho", 0.4238, 0.8751, 0.9354], ["O", 0.6165, 0.8169, 0.9607], ["O", 0.2007, 0.3657, 0.9621], ["O", 0.6177, 0.9682, 0.9113], ["Tb", 0.4368, 0.1928, 0.937], ["O", 0.3637, 0.1845, 0.6513], ["O", 0.7574, 0.249, 0.885], ["Ho", 0.6747, 0.6882, 0.6773], ["O", 0.3767, 0.045, 0.7876], ["Tb", 0.0502, 0.6535, 0.7427], ["O", 0.8918, 0.1005, 0.7069], ["Ho", 0.7173, 0.8998, 0.8037], ["O", 0.6056, 0.3138, 0.7667], ["O", 0.4989, 0.5021, 0.6539], ["O", 0.1059, 0.8717, 0.8493], ["Tb", 0.692, 0.5339, 0.9305], ["Ho", 0.66, 0.3694, 0.7213], ["Tb", 0.9404, 0.3634, 0.6874], ["O", 0.322, 0.657, 0.6538], ["O", 0.2009, 0.8318, 0.961], ["Ho", 0.3149, 0.6607, 0.6987], ["O", 0.7238, 0.8816, 0.6511], ["Ho", 0.104, 0.9089, 0.9277], ["O", 0.4849, 0.0004, 0.6561], ["Tb", 0.6007, 0.1566, 0.8027], ["O", 0.9018, 0.1074, 0.9001], ["O", 0.6677, 0.3325, 0.9561], ["Tb", 0.9661, 0.6594, 0.8698], ["Tb", 0.6563, 0.0048, 0.6807], ["O", 0.4702, 0.5049, 0.8467], ["O", 0.4206, 0.4312, 0.7727], ["O", 0.3067, 0.6561, 0.9566], ["Ho", 0.9869, 0.7017, 0.6766], ["O", 0.9039, 0.8201, 0.8995], ["O", 0.861, 0.0056, 0.7666], ["Ho", 0.9743, 0.0553, 0.6697], ["O", 0.9646, 0.3992, 0.9252], ["O", 0.6361, 0.6837, 0.7874], ["Ho", 0.6161, 0.313, 0.8662], ["O", 0.1573, 0.0969, 0.6956], ["O", 0.1458, 0.8767, 0.6501], ["Ho", 0.3351, 0.3262, 0.6818], ["O", 0.8408, 0.1691, 0.6531], ["O", 0.2544, 0.1262, 0.9617], ["O", 0.0513, 0.8481, 0.7554], ["O", 0.1654, 0.0986, 0.9001], ["O", 0.4865, 0.3518, 0.9045], ["O", 0.3459, 0.4782, 0.7139], ["Ho", 0.7602, 0.8872, 0.9246], ["O", 0.5058, 0.4691, 0.9607], ["O", 0.9503, 0.3113, 0.7701], ["O", 0.2123, 0.3916, 0.9036]]}, "definitions": "The barrier for holes is the channel's valence edge less the insulator's, and that for electrons is the insulator's conduction edge less the channel's. By our own rule, the glass's valence edge passes over one filled level for every 20 anions, which in oxides usually puts it 0.2 to 0.7 eV under the highest, and with nitrogen can put it further. Its conduction edge passes over up to as many empty levels that are spread over fewer than ten atoms.", "run_times": ["r²SCAN and HSE06 on the channel's crystal in our DFT code (4 atoms): 11 s on 16 vCPUs (Intel Xeon).", "melt, quench and vibrations of the glass with PET-MAD, 6 runs (100 atoms): 1,574 to 2,303 s each on 4 vCPUs (AMD EPYC).", "r²SCAN relaxation of the glass in our DFT code, 6 runs (100 atoms): 156 to 821 s each on 16 vCPUs (Intel Xeon).", "levels of the glass in our DFT code, once with HSE06 and twice with dielectric-dependent PBE0, 6 runs (100 atoms): 279 to 412 s each on 16 vCPUs (Intel Xeon).", "melt and quench of the insulator on the channel with PET-MAD, 10 runs (277 atoms): 1,018 to 1,668 s each on 16 vCPUs (AMD EPYC, Intel Xeon).", "r²SCAN relaxation of the stack in our DFT code, 10 runs (367 atoms): 506 to 713 s each on 16 vCPUs (Intel Xeon)."]}